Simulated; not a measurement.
{"material": "amorphous SiO₂/largely crystalline HfO₂ with an oxide layer of Al, at 10.9×10¹⁴ cations/cm²", "family": "thinner and thicker dipole layers between amorphous silica and largely crystalline hafnia", "design": {"dopant": "Al", "codopant": null, "share": 50, "cations": 12}, "added_cations_1e14_per_cm2": {"Al": 10.88}, "method": "Learned potentials made this structure. NEP89 quenched the two films, and PET-MAD relaxed them, and then, with every mass set to 25 u, melted the middle of the stack at 5000 K, held it at 3200 K for 4.5 ps, cooled it to 1400 K in 9 ps and then to 100 K, and relaxed it. r²SCAN at 500 eV (PAW, Γ point, dipole correction) then relaxed it for up to 12 steps, towards 0.12 eV/Å. Atoms tagged 0 stayed where the potentials put them, and those tagged 2 moved as one body. The undoped stacks' and crystalline oxides' values were calculated beforehand in the DFT code, with the same PAW files. A threshold shift is the vacuum step of a blank, which is the same stack with a layer of HfO₂, less this stack's. The blank's layer has as many cations as this one. What HSE06 adds to the blank is taken from a blank with eight. No cell was tested for whether bonds still join the silica to the hafnia.", "check_against_measurements": "At this dose the method failed its check. With La, Al and Y, mean shifts from the blank were 0.37 V off, where predicting no shift gives 0.29, though the three came out in the measured order. From the stack with no layer, which wasn't the check's zero, they were 0.20 V off. The measured values were interpolated or scaled from other doses, and the other elements and quantities are unchecked at this one. Measured with Al alone, in other stacks: +40 mV for each 10¹⁴/cm² (Suarez-Segovia et al., IEEE Electron Device Letters), and +0.12 V for 0.56 nm of its oxide (Zheng et al., IEEE Transactions on Electron Devices, 2022).", "limits": "There is no silicon channel, gate metal or fixed charge, and the layer was put at the interface by hand. The potentials have no explicit long-range electrostatics. PET-MAD's energies favour large dipoles more than r²SCAN's do, so it probably exaggerates differences between layers. The slab's free faces can set its gap. The melt's height is fixed by an assumed volume for each oxide, which the added thickness mostly repeats.", "note": "This is one small glass. Its step scatters from glass to glass by 0.6 to 1.2 V, depending on the layer, so only the mean of many is a prediction. A state's shares are as the DFT code divides it among the atoms, and another division would give other shares.", "zero_of_the_shifts": "The blank only adds HfO₂ to HfO₂, which should shift nothing, yet its vacuum step lies 0.41 ± 0.05 V from that of the stack with no layer, for an unknown cause. So the zero of these shifts is unsure by about that much, and those from the blank were mostly more negative than the measured ones.", "threshold_shift_of_all_cells_V": {"mean": 0.295, "standard_error": 0.088, "cells": 125, "mean_from_the_stack_with_no_layer": 0.718}, "r2SCAN": {"vacuum_step_hafnia_less_silica_eV": -2.574, "slab_gap_eV": 3.816, "highest_filled_state_shares": {"O": 0.96, "Si": 0.04, "Hf": 0.0, "Al": 0.0}, "lowest_empty_state_shares": {"O": 0.4, "Si": 0.0, "Hf": 0.6, "Al": 0.0}, "threshold_shift_V": 0.847, "largest_force_left_eV_per_angstrom": 0.096, "dopants": {"Al": {"effective_coordination_number": 4.03, "oxygen_bond_angstrom": 1.786, "share_of_its_oxygens_on_Si": 0.31, "share_of_its_oxygens_on_Hf": 0.5}}, "Si_O_Si_bridges": 43, "oxygens_on_one_Si": 10, "O_O_bonds": 0}, "structure_from_the_learned_potentials": {"cell_angstrom": [10.5, 10.5, 29.0], "elements": "O O O Si O Si Si Si Si O O O Si O O Si O O Si O Si O O Si O Si O Si O Si O O O O O Si O O Si O Si O O O O O O Si O O O O O O O Si O Si Si Si Si O Si O O O O O Si O O O O Hf O Hf Hf O O O O O O O O O Hf Hf O O O Hf O Hf O O O O Hf O Hf O O O Hf O Hf Hf O O O O Hf Hf Hf O Hf Hf O Hf O O O Hf Hf Hf O O O Hf O Hf O O O O O O O O Hf O O O O O Al O Al Al Al Al O Al O Al O Al Al O O O O O O O O Al O Al O Al O O", "tags": "101001111001011111000011000010001111110101010010000100011110101101010100221221221222211121211122222122112111212212211112111122121221112121111222111111111111111111111111111111", "positions_angstrom": [[3.03, 5.211, 9.979], [8.64, 5.703, 7.336], [2.214, 9.767, 8.945], [5.654, 4.928, 6.526], [6.681, 10.021, 8.636], [5.39, 0.408, 8.43], [0.934, 1.599, 16.486], [4.274, 5.044, 11.053], [1.694, 4.853, 9.09], [6.353, 4.644, 7.973], [8.553, 8.902, 7.218], [1.03, 2.836, 15.353], [1.719, 0.686, 8.317], [8.924, 1.304, 13.423], [4.682, 3.428, 11.091], [9.496, 9.564, 11.087], [4.973, 1.128, 9.81], [9.61, 2.281, 10.695], [2.967, 1.622, 5.748], [2.766, 3.223, 5.437], [8.082, 9.222, 8.715], [2.188, 3.916, 7.806], [7.239, 7.923, 9.577], [0.528, 1.531, 11.091], [8.873, 7.211, 5.189], [7.969, 4.474, 8.183], [9.904, 9.843, 5.177], [2.728, 4.519, 6.391], [0.281, 10.458, 11.451], [0.227, 0.651, 5.718], [0.451, 7.987, 6.559], [4.494, 1.259, 5.255], [8.114, 10.384, 11.337], [9.462, 9.479, 9.464], [8.406, 4.424, 9.692], [3.444, 8.802, 8.508], [1.422, 1.556, 9.69], [5.786, 8.71, 11.722], [8.563, 2.838, 5.795], [0.926, 2.214, 12.518], [8.208, 5.837, 5.765], [9.425, 8.165, 11.825], [2.876, 1.287, 7.342], [6.765, 2.049, 11.779], [8.455, 3.114, 7.409], [5.592, 3.574, 5.661], [4.411, 8.197, 9.644], [9.53, 8.482, 6.005], [0.432, 0.506, 7.334], [6.58, 5.996, 5.718], [1.726, 0.815, 5.056], [5.482, 6.127, 10.691], [4.114, 5.325, 6.652], [0.811, 6.047, 8.345], [7.326, 1.817, 5.38], [5.802, 7.73, 10.377], [4.634, 0.72, 12.236], [5.223, 1.893, 11.22], [5.315, 9.836, 12.809], [1.43, 6.865, 7.093], [7.72, 0.934, 12.47], [1.761, 5.754, 5.942], [9.61, 3.914, 10.644], [0.602, 4.229, 10.077], [8.563, 4.352, 5.11], [3.833, 5.402, 12.562], [5.712, 1.647, 7.494], [4.423, 9.818, 7.7], [5.797, 2.002, 5.923], [7.964, 6.451, 14.024], [2.737, 7.598, 7.723], [9.898, 2.016, 5.414], [8.186, 3.008, 22.131], [9.66, 10.007, 23.515], [5.218, 6.183, 15.169], [9.662, 3.007, 23.515], [1.822, 8.257, 22.412], [7.02, 8.309, 20.252], [0.456, 4.755, 23.883], [2.936, 6.507, 22.128], [2.176, 6.458, 18.466], [5.657, 6.509, 21.934], [8.515, 1.258, 23.944], [3.263, 4.757, 23.942], [8.184, 6.51, 22.131], [5.963, 3.239, 15.119], [5.916, 3.136, 19.749], [2.924, 8.451, 18.358], [0.455, 8.258, 23.886], [9.774, 7.949, 19.391], [5.656, 10.007, 21.934], [5.585, 9.877, 19.824], [6.65, 7.019, 17.971], [0.602, 6.492, 19.813], [0.409, 3.006, 21.927], [5.704, 1.257, 23.891], [2.938, 3.007, 22.127], [8.515, 8.259, 23.944], [4.41, 3.006, 23.518], [4.805, 4.965, 19.201], [7.073, 1.258, 22.419], [3.262, 1.258, 23.941], [0.29, 5.379, 16.282], [1.339, 1.326, 20.014], [7.074, 4.758, 22.417], [6.703, 10.063, 18.196], [5.916, 6.544, 19.76], [0.29, 9.834, 19.801], [0.406, 10.006, 21.928], [6.973, 4.782, 20.333], [0.407, 6.508, 21.929], [8.516, 4.76, 23.943], [8.132, 1.176, 18.017], [7.071, 8.259, 22.421], [1.825, 4.756, 22.412], [9.825, 5.144, 18.901], [6.943, 6.701, 15.841], [0.016, 3.118, 19.408], [1.288, 3.656, 17.907], [4.406, 10.007, 23.518], [1.643, 8.261, 20.33], [4.914, 0.596, 15.972], [3.935, 8.468, 16.763], [8.151, 8.519, 18.276], [1.824, 1.258, 22.411], [9.66, 6.508, 23.515], [6.316, 2.503, 17.868], [5.704, 4.756, 23.888], [8.901, 9.847, 16.831], [4.407, 6.506, 23.518], [5.659, 3.006, 21.933], [4.852, 2.433, 16.467], [8.619, 2.673, 19.31], [4.491, 7.99, 19.66], [3.262, 8.257, 23.94], [3.762, 10.338, 19.137], [0.455, 1.258, 23.883], [6.468, 1.233, 20.286], [1.574, 4.631, 20.284], [8.851, 7.17, 16.865], [2.966, 4.497, 18.685], [2.934, 10.008, 22.128], [8.184, 10.008, 22.131], [5.703, 8.257, 23.893], [6.76, 10.492, 13.535], [0.999, 8.216, 15.835], [1.708, 4.28, 16.129], [9.093, 9.151, 14.46], [3.9, 5.737, 14.209], [2.733, 1.206, 18.829], [9.156, 7.727, 13.449], [0.928, 6.649, 15.204], [10.256, 1.748, 17.647], [4.875, 9.383, 15.65], [3.841, 2.61, 19.168], [10.372, 2.185, 13.951], [7.884, 1.45, 15.945], [10.317, 9.439, 15.754], [7.687, 3.212, 15.464], [4.465, 9.156, 13.963], [1.35, 9.74, 18.173], [6.629, 8.791, 15.672], [7.888, 4.746, 16.457], [9.35, 4.644, 12.015], [0.391, 0.568, 15.34], [2.416, 1.403, 17.102], [2.34, 5.595, 14.954], [7.763, 10.177, 15.222], [3.429, 4.014, 16.707], [9.314, 5.498, 17.219], [8.97, 10.355, 19.347], [9.2, 5.148, 13.616], [9.144, 3.595, 14.46], [10.404, 6.489, 13.807]]}, "structure_after_r2SCAN": {"cell_angstrom": [10.5, 10.5, 29.0], "elements": "O O O Si O Si Si Si Si O O O Si O O Si O O Si O Si O O Si O Si O Si O Si O O O O O Si O O Si O Si O O O O O O Si O O O O O O O Si O Si Si Si Si O Si O O O O O Si O O O O Hf O Hf Hf O O O O O O O O O Hf Hf O O O Hf O Hf O O O O Hf O Hf O O O Hf O Hf Hf O O O O Hf Hf Hf O Hf Hf O Hf O O O Hf Hf Hf O O O Hf O Hf O O O O O O O O Hf O O O O O Al O Al Al Al Al O Al O Al O Al Al O O O O O O O O Al O Al O Al O O", "tags": "101001111001011111000011000010001111110101010010000100011110101101010100221221221222211121211122222122112111212212211112111122121221112121111222111111111111111111111111111111", "positions_angstrom": [[3.037, 5.21, 9.961], [8.64, 5.703, 7.336], [2.23, 9.774, 8.949], [5.654, 4.928, 6.526], [6.681, 10.021, 8.636], [5.384, 0.393, 8.404], [1.014, 1.633, 16.403], [4.297, 5.037, 11.002], [1.699, 4.854, 9.076], [6.353, 4.644, 7.973], [8.553, 8.902, 7.218], [1.118, 2.858, 15.272], [1.719, 0.686, 8.317], [8.93, 1.316, 13.395], [4.709, 3.421, 11.046], [9.547, 9.544, 11.048], [4.929, 1.09, 9.787], [9.619, 2.258, 10.684], [2.967, 1.622, 5.748], [2.766, 3.223, 5.437], [8.082, 9.222, 8.715], [2.188, 3.916, 7.806], [7.258, 7.924, 9.567], [0.548, 1.522, 11.069], [8.873, 7.211, 5.189], [7.969, 4.474, 8.183], [9.904, 9.843, 5.177], [2.728, 4.519, 6.391], [0.318, 10.447, 11.431], [0.227, 0.651, 5.718], [0.451, 7.987, 6.559], [4.494, 1.259, 5.255], [8.159, 10.334, 11.343], [9.476, 9.504, 9.432], [8.41, 4.409, 9.692], [3.449, 8.804, 8.492], [1.435, 1.562, 9.679], [5.804, 8.716, 11.687], [8.563, 2.838, 5.795], [0.967, 2.201, 12.487], [8.208, 5.837, 5.765], [9.515, 8.123, 11.746], [2.876, 1.287, 7.342], [6.789, 2.011, 11.687], [8.455, 3.114, 7.409], [5.592, 3.574, 5.661], [4.424, 8.203, 9.625], [9.53, 8.482, 6.005], [0.432, 0.506, 7.334], [6.58, 5.996, 5.718], [1.726, 0.815, 5.056], [5.498, 6.128, 10.652], [4.114, 5.325, 6.652], [0.811, 6.047, 8.345], [7.326, 1.817, 5.38], [5.814, 7.73, 10.344], [4.644, 0.736, 12.222], [5.231, 1.88, 11.168], [5.327, 9.842, 12.763], [1.43, 6.865, 7.093], [7.748, 0.931, 12.418], [1.761, 5.754, 5.942], [9.628, 3.892, 10.614], [0.614, 4.201, 10.051], [8.563, 4.352, 5.11], [3.865, 5.384, 12.518], [5.712, 1.647, 7.494], [4.426, 9.803, 7.664], [5.797, 2.002, 5.923], [8.042, 6.444, 13.957], [2.737, 7.598, 7.723], [9.898, 2.016, 5.414], [8.22, 2.983, 22.038], [9.694, 9.982, 23.422], [5.284, 6.188, 15.084], [9.696, 2.982, 23.422], [1.857, 8.232, 22.319], [7.086, 8.289, 20.162], [0.49, 4.73, 23.79], [2.97, 6.482, 22.035], [2.236, 6.447, 18.382], [5.691, 6.484, 21.841], [8.549, 1.233, 23.851], [3.298, 4.732, 23.849], [8.218, 6.485, 22.038], [6.032, 3.223, 15.009], [5.942, 3.113, 19.65], [3.001, 8.435, 18.288], [0.489, 8.232, 23.793], [9.849, 7.937, 19.286], [5.69, 9.982, 21.841], [5.658, 9.858, 19.729], [6.732, 7.005, 17.879], [0.661, 6.472, 19.714], [0.444, 2.981, 21.834], [5.738, 1.231, 23.798], [2.972, 2.982, 22.034], [8.55, 8.234, 23.851], [4.444, 2.981, 23.425], [4.886, 4.957, 19.048], [7.107, 1.233, 22.326], [3.297, 1.233, 23.848], [0.352, 5.401, 16.201], [1.398, 1.308, 19.934], [7.109, 4.733, 22.324], [6.763, 10.047, 18.102], [5.989, 6.521, 19.65], [0.354, 9.817, 19.707], [0.441, 9.981, 21.835], [7.006, 4.757, 20.25], [0.442, 6.482, 21.836], [8.55, 4.734, 23.85], [8.178, 1.162, 17.927], [7.105, 8.233, 22.328], [1.859, 4.73, 22.319], [9.879, 5.133, 18.801], [7.005, 6.697, 15.747], [0.065, 3.105, 19.29], [1.35, 3.664, 17.806], [4.441, 9.981, 23.425], [1.7, 8.239, 20.244], [4.991, 0.576, 15.903], [4.036, 8.452, 16.715], [8.228, 8.512, 18.172], [1.858, 1.232, 22.318], [9.694, 6.482, 23.422], [6.332, 2.478, 17.779], [5.739, 4.731, 23.795], [8.965, 9.859, 16.733], [4.442, 6.48, 23.425], [5.693, 2.981, 21.84], [4.902, 2.423, 16.338], [8.668, 2.67, 19.204], [4.561, 7.965, 19.573], [3.296, 8.232, 23.847], [3.839, 10.328, 19.062], [0.489, 1.233, 23.79], [6.533, 1.213, 20.195], [1.625, 4.616, 20.193], [8.926, 7.175, 16.765], [3.035, 4.484, 18.598], [2.969, 9.982, 22.035], [8.218, 9.983, 22.038], [5.737, 8.232, 23.8], [6.775, 10.501, 13.485], [1.065, 8.264, 15.728], [1.774, 4.309, 16.05], [9.149, 9.158, 14.357], [3.956, 5.756, 14.143], [2.79, 1.178, 18.75], [9.226, 7.715, 13.368], [0.991, 6.681, 15.138], [10.332, 1.756, 17.566], [4.952, 9.368, 15.586], [3.869, 2.603, 19.137], [10.412, 2.17, 13.906], [7.924, 1.452, 15.875], [10.368, 9.468, 15.644], [7.746, 3.207, 15.377], [4.49, 9.146, 13.919], [1.446, 9.753, 18.104], [6.704, 8.785, 15.594], [7.94, 4.741, 16.378], [9.393, 4.621, 11.988], [0.424, 0.614, 15.26], [2.493, 1.412, 17.021], [2.415, 5.644, 14.914], [7.815, 10.19, 15.113], [3.497, 4.018, 16.625], [9.368, 5.5, 17.122], [9.042, 10.337, 19.239], [9.285, 5.14, 13.574], [9.229, 3.592, 14.429], [10.479, 6.489, 13.741]]}, "run_times": ["melt and quench of 2 cells with the learned potential PET-MAD, 64 runs (174 atoms): 3,056 to 6,190 s each on 4 vCPUs (AMD EPYC).", "r²SCAN relaxation, 128 runs (174 atoms): 103 to 1,002 s each on 16 vCPUs (AMD EPYC, Intel Xeon).", "HSE06 single point, 4 runs (174 atoms): 357 to 930 s each on 16 vCPUs (AMD EPYC, Intel Xeon)."]}